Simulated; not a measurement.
{"formula": "Ba10N5ICl4", "space_group": "R-3m", "property": "electric field gradients and quadrupole couplings", "method": {"name": "r²SCAN+rVV10", "program": "dft", "known_error": "In our tests on 74 crystals, 83 quadrupole couplings of various elements lay typically 10% from the measured ones, and within 25% four times in five, though small ones can be far off."}, "notes": ["The gradients are for atoms at rest. Vzz is the tensor's principal value of largest size. A coupling is the size of eQVzz/h, for the isotope's tabulated quadrupole moment Q (Stone, IAEA, INDC(NDS)-0833, 2021). A site's number counts its element's sites in the structure's order.", "Spin–orbit coupling is left out, which can move the gradients at and beside I. In our tests it moved some heavy elements' by next to nothing, and Bi's in Bi₂Se₃ by over half.", "The remaining notes are on the crystal's structure and ground state.", "The gap in r²SCAN+rVV10 is typically 20 to 30% too narrow, by our tests."], "structure": {"cell": {"a": 4.097, "c": 115.808}, "sites": [["Ba", "6c", 0, 0, 0.0526], ["Ba", "6c", 0, 0, 0.1431], ["Ba", "6c", 0, 0, 0.2554], ["Ba", "6c", 0, 0, 0.346], ["Ba", "6c", 0, 0, 0.4511], ["N", "3a", 0, 0, 0], ["N", "6c", 0, 0, 0.2029], ["N", "6c", 0, 0, 0.3986], ["I", "3b", 0, 0, 0.5], ["Cl", "6c", 0, 0, 0.0978], ["Cl", "6c", 0, 0, 0.3007]], "relaxed_in": "r²SCAN+rVV10", "starting_structure": "a guess, made by putting other elements into another crystal's structure, and relaxing or resizing it with learned potentials"}, "values": {"sites": {"Ba1": {"Vzz_1e21_V_per_m2": 0.22, "asymmetry": 0.0, "isotope": "137Ba", "quadrupole_coupling_size_MHz": 1.25, "highest_NQR_line_MHz": 0.627}, "Ba2": {"Vzz_1e21_V_per_m2": -0.99, "asymmetry": 0.0, "isotope": "137Ba", "quadrupole_coupling_size_MHz": 5.62, "highest_NQR_line_MHz": 2.81}, "Ba3": {"Vzz_1e21_V_per_m2": 0.22, "asymmetry": 0.0, "isotope": "137Ba", "quadrupole_coupling_size_MHz": 1.27, "highest_NQR_line_MHz": 0.637}, "Ba4": {"Vzz_1e21_V_per_m2": 0.22, "asymmetry": 0.0, "isotope": "137Ba", "quadrupole_coupling_size_MHz": 1.25, "highest_NQR_line_MHz": 0.624}, "Ba5": {"Vzz_1e21_V_per_m2": 0.31, "asymmetry": 0.0, "isotope": "137Ba", "quadrupole_coupling_size_MHz": 1.77, "highest_NQR_line_MHz": 0.887}, "N1": {"Vzz_1e21_V_per_m2": 0.89, "asymmetry": 0.0, "isotope": "14N", "quadrupole_coupling_size_MHz": 0.44, "highest_NQR_line_MHz": 0.33}, "N2": {"Vzz_1e21_V_per_m2": 0.88, "asymmetry": 0.0, "isotope": "14N", "quadrupole_coupling_size_MHz": 0.435, "highest_NQR_line_MHz": 0.326}, "N3": {"Vzz_1e21_V_per_m2": 0.89, "asymmetry": 0.0, "isotope": "14N", "quadrupole_coupling_size_MHz": 0.441, "highest_NQR_line_MHz": 0.33}, "I": {"Vzz_1e21_V_per_m2": 15.6, "asymmetry": 0.0, "isotope": "127I", "quadrupole_coupling_size_MHz": 259, "highest_NQR_line_MHz": 77.6}, "Cl1": {"Vzz_1e21_V_per_m2": 1.04, "asymmetry": 0.0, "Vzz_axis": "along c", "isotope": "35Cl", "quadrupole_coupling_size_MHz": 2.06, "highest_NQR_line_MHz": 1.03}, "Cl2": {"Vzz_1e21_V_per_m2": 1.05, "asymmetry": 0.0, "Vzz_axis": "along c", "isotope": "35Cl", "quadrupole_coupling_size_MHz": 2.07, "highest_NQR_line_MHz": 1.04}}}, "ground_state": {"method": "r²SCAN+rVV10", "program": "dft", "energy_above_hull_meV_per_atom": 1, "magnetic_order": "none"}, "notes_on_the_results": {"notes": ["By Löwdin's projections, Cl1's p orbital along the axis of Vzz holds 1.80 electrons, and the two across it 1.83 each on average; Cl2's p orbital along the axis of Vzz holds 1.80 electrons, and the two across it 1.83 each on average. These counts move charge from anions to cations, so they compare only between sites with like neighbours, and to about 0.03 electron. In our tests an imbalance of under 0.2 electron followed the gradient poorly."]}, "run_times": {"this_property": ["r²SCAN+rVV10 single point with electric field gradients (20 atoms, 100 k-points): 14 s on 16 vCPUs (AMD EPYC).", "r²SCAN+rVV10 single point (20 atoms, 100 k-points): 19 s on 16 vCPUs (AMD EPYC).", "Together these used 8.8 vCPU-minutes."]}}